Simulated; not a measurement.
{"title": "A matched pair for the selective deposition of Ru: RuO₄, with triazole as the inhibitor, on Cu(111) and on SiOCH", "precursor": "RuO₄ [ruthenium tetroxide]", "inhibitor": "triazole [1,2,4-triazole]", "co-reactant": "H₂ [hydrogen]", "series": ["Selective deposition: RuO₄ [ruthenium tetroxide], after each inhibitor, on two surfaces. The first is bare Cu(111), and the second is methylated amorphous SiO₂ (a model of SiOCH), with 2.8 Si–CH₃ and 1.4 OH per nm²"], "method": "Plane-wave PAW DFT, on periodic slabs. Learned potentials quenched any glass and proposed the poses and paths, and r²SCAN+rVV10 refined the lowest, so it gives the structures, bond lengths and charges. The other functionals' energies are single points on those structures, with hybrids only where the slab has a gap. A lower pose or path may exist, and only a few sorts of first reaction were searched. On a layer those were up to three sorts at what is left of the surface, and one attack on the inhibitor.", "known_errors": "Such calculations failed our test of whether they predict a measured selectivity. A kinetic rule, which we fixed beforehand, turned their energies into a call of growth on one surface, on the other, or with no selectivity. It was right for 22 of 50 published cases (44%), where always saying “no selectivity” is right for 25. Of the 25 selective cases it got 6 and had 3 backwards, and it called 9 of the other 25 selective. Where all the functionals agreed it was right for 19 of 38. On 24 further cases it got 11, as does that same guess. This tests the slabs, the energies and that rule together, and says nothing of any one energy's accuracy. The simpler comparisons of rates that are given here weren't tested themselves, and neither they nor the methods' agreement should be read as a forecast of whether or where a film grows. Each surface is one small, ideal patch, which is taken to stay as it is. A rate is that of the most reactive site that was found, however scarce, so a face with few such sites can seem as reactive as one with many. Steps, grain boundaries, dirt, later reactions, the precursor's decomposition in the gas and the growth of nuclei are left out, so a ratio of first steps' rates isn't a film's selectivity. This method's transition states missed our check against measurements: r²SCAN+rVV10 put 18 of 19, mostly of small molecules on silicon and metals, lower against the gas than experiments do, and was off by 0.38 eV on average (76% of their mean size, or 3.7 decades in a rate at 250 °C), and rev-vdW-DF2 by 0.30 eV (59%). A second check judged r²SCAN+rVV10's mean errors by pass marks that we fixed beforehand. Its measurements are mostly of small molecules, and its desorptions mostly of weakly bound ones, near 200 K. The 55 free-energy barriers to desorption from metals were 22% off, mostly too high, which passes, but is no better than guessing one value for all (rev-vdW-DF2 was 30% off, mostly too low, and misses). Without Au and Ag r²SCAN+rVV10's error is 32%, which would miss. The 31 on bare oxides and graphite were 18% off, which passes (rev-vdW-DF2 was 29% off, and misses). The 20 prefactors of desorption were 1.5 decades off, mostly too high, which only just passes, but is no better than guessing one value for all. The 16 free-energy barriers to a first reaction on metals were 26% off, mostly too low, which misses (rev-vdW-DF2 was 26% off, mostly too low, and misses). The 14 free-energy barriers to a layer's decomposition on metals were 51% off, mostly too high, which misses, and is no better than guessing one value for all (rev-vdW-DF2 was 50% off, and misses). The worst was four times too high, in a perfect layer that left its fragments no free site, and 3 more layers gave no value. The 10 chances that a precursor reacts at a collision were 4.2 decades off, too high in 8, which misses, and is no better than guessing one value for all (rev-vdW-DF2 was 4.0 decades off, too high in 8, and misses). About half of those references are our estimates from the dose that saturates a face, whereas the calculation is for its best site. The 12 chances that H₂ or CH₄ reacts at a collision with a metal were 1.6 decades off, too high in 12, which passes (rev-vdW-DF2 was 1.0 decades off, too high in 10, and passes). The 43 full layers' densities were 27% off, which misses. On metals the outcome was right for 42 of 43 molecules that react on heating, and 18 of 27 that leave whole, which misses. Another 5 of its slowest cases hadn't ended. No rate was checked for a precursor of Mo, Ru or Hf, on a native oxide, or for any precursor on a layer. The SiOCH slab may not be in its lowest form. ", "definitions": "Energies are electronic ones, in eV, with no zero-point term. A binding energy, a top and a reaction energy count from the surface and the molecule apart, and are negative where they lie lower. A reaction's top is its highest saddle, or what stands in for one, and its products may lie higher still. Its barrier is that top above the whole molecule's bound state, as it's given. No barrier was searched between that state and the gas or a path's start, so the desorption barrier is taken as the binding's size. A reaction's values are those of the site where its path was followed, and its product may lie lower at another. A table of the fastest reaction's rates takes each method's own fastest at each temperature. But on a layer each reaction's way in from the gas was followed too, and gives the top where it's the harder step. A layer's loss counts from the intact layer, with any co-reactant apart. It's that of one of the better-held molecules, so a weaker one may go sooner, and the last ones later. A method that has no value for it is given r²SCAN+rVV10's in the fates. Those and the uptakes are a freshly dosed layer's, before any co-reactant. A star marks what is bound to the surface, and ·H a molecule or ligand that has taken up a hydrogen.", "rates": {"about": "Rates are by transition-state theory, from each named method's energies on r²SCAN+rVV10's structures, with a value for each temperature. The spread is the range of the methods' logarithms. rev-vdW-DF2 and optB88-vdW are close kin, so their agreement shows little. Gases are ideal, with their translation, rigid rotation, symmetry number and spin. Calculated vibrations are r²SCAN+rVV10's harmonic ones, of the whole molecule and of the surface's light atoms that it engages. A small imaginary one counts as real, and any under 50 cm⁻¹ is raised to that. Vibrations from the clean face are r²SCAN+rVV10's harmonic ones for the same sort of state without the inhibitor, so they leave out any entropy that crowding takes. Estimated vibrations come from a rule of ours, which turns a gas's rigid motions into soft vibrations and is fitted to calculated ones, so their prefactors are only typical ones. On 919 calculated states, most of them outside that fit, it misses the free energy's thermal part by 12% on average (about 13-fold in a rate at 280 °C), and by far more with bulky ligands, so it's shifted to match a like calculated state where there is one. Every site is taken to cover 0.2 nm², to match the calculated one, to ignore its neighbours and to trap each molecule that strikes it while it's empty. Desorption follows from that by detailed balance. “At once” marks a constant over kT/h, about 10¹³ s⁻¹, where this theory fails and no spread is given. A reaction's rate is how fast an unreacted site is converted for good, if that were its only reaction. A product can fall back until its by-product leaves, or until a further step uses it up, which is assumed to take a second. Only the time that a site spends unreacted is counted, unless a reaction's note says otherwise, so a rate can exceed that step's. A layer's group that leaves as a molecule counts as lost only once it's in the gas. An H atom that splits off an arriving molecule on a metal is assumed not to return. The rate includes the wait for a molecule, so it can't exceed the collisions, and methods that all reach that limit may still differ on the barrier. Tunnelling, other conformers and a weakly bound molecule's free gliding are left out, so the spread isn't the whole error. These are single steps on an ideal face, and not rates of growth.", "celsius": [150, 250, 350], "pressures_Pa": {"precursor": 10, "inhibitor": 100, "co-reactant": 100}}, "surfaces": {"Cu(111)": {"is": "bare Cu(111)", "work_function_eV": {"r²SCAN+rVV10": 4.93}}, "SiOCH": {"is": "methylated amorphous SiO₂ (a model of SiOCH), with 2.8 Si–CH₃ and 1.4 OH per nm²", "note": "This is one patch of 1.5 nm² of one glass, whose sites differ from each other and from other patches'. It has strained small rings, and hollows about 5 Å deep. Its methyls are all on top, where a real low-k film also has them inside, and often pores.", "slab's_band_edges_from_the_vacuum_eV": {"r²SCAN+rVV10": {"highest_filled": -7.73, "lowest_empty": -1.43}, "HSE06-D3(BJ)": {"highest_filled": -8.57, "lowest_empty": -1.24}}}}, "precursor_on_the_clean_surfaces": {"Cu(111)": {"cell": "0.88 nm², 64 atoms before the gas, 4×4 k-points and 540 eV", "whole_molecule": {"held_by": "9 bonds between its O and the face's Cu and 1 bond between its Ru and the face's Cu", "shortest_distances_Å": {"its O to the face's Cu": 1.97, "its Ru to the face's Cu": 2.66}, "its_most_stretched_bond": "Ru–O, by 14%", "bader_charge_of_the_bound_molecule_e": -1.94, "binding_energy_eV": {"r²SCAN+rVV10": -3.62, "rev-vdW-DF2": -2.58, "optB88-vdW": -2.7, "spread": "1.04 eV (29%)"}, "vibrations": "calculated", "desorption": {"log10_prefactor_per_second_at_250_C": 16.9, "log10_rate_constant_per_second": {"r²SCAN+rVV10": [-25.5, -17.4, -11.9], "rev-vdW-DF2": [-13.1, -7.3, -3.5], "optB88-vdW": [-14.5, -8.4, -4.4], "spread": [12.4, 10.1, 8.4]}}}, "fastest_reaction_by_r²SCAN+rVV10_at_250_C": {"equation": "RuO₄ → RuO₃* + O*", "doubts": ["Some of these results are doubtful; see the notes after them."], "sort": "scission of its Ru–O bond", "lengths_at_its_top_Å": {"Ru–O, parting": 2.71}, "bader_charge_of_the_gas's_atoms_at_its_end_e": -2.28, "reaction_energy_eV": {"r²SCAN+rVV10": -3.31, "rev-vdW-DF2": -2.19, "optB88-vdW": -2.28, "spread": "1.12 eV (34%)"}, "vibrations": "calculated", "log10_prefactor_per_second_at_250_C": 13.0, "notes_on_the_results": {"doubts": ["By r²SCAN+rVV10 at 250 °C its product mostly falls back, so its rate rests on the assumed further step, and would be higher if that is quicker, as when its parts move apart on the metal or one of them desorbs.", "One of its bonds parts where no saddle was located, so its saddle is that of another stage.", "Its reaction energy is that of a lower form of the product, to which no way was calculated."]}}}, "SiOCH": {"doubts": ["Some of these results are doubtful; see the notes after them."], "whole_molecule": {"held_by": "1 hydrogen bond between its O and the face's H", "shortest_distances_Å": {"its O to the face's H": 2.04}, "bader_charge_of_the_bound_molecule_e": -0.03, "binding_energy_eV": {"r²SCAN+rVV10": -0.6, "rev-vdW-DF2": -0.48, "optB88-vdW": -0.69, "HSE06-D3(BJ)": -0.7, "ωB97M-V": -0.58, "spread": "0.22 eV (37%)"}, "vibrations": "calculated", "desorption": {"log10_prefactor_per_second_at_250_C": 15.4, "log10_rate_constant_per_second": {"r²SCAN+rVV10": [9.5, 10.7, 11.4], "rev-vdW-DF2": [11.0, 11.9, 12.5], "optB88-vdW": [8.5, 9.8, 10.7], "HSE06-D3(BJ)": [8.4, 9.8, 10.6], "ωB97M-V": [9.8, 10.9, 11.6], "spread": [2.6, 2.1, 1.9]}}}, "fastest_reaction_by_r²SCAN+rVV10_at_250_C": {"equation": "C–H* + RuO₄ → C–(RuO₄·H)*", "doubts": ["Some of these results are doubtful; see the notes after them."], "sort": "addition of the face's C–H to two of its oxo ligands", "lengths_at_its_top_Å": {"C–H, parting": 1.49, "H–O, forming": 1.12, "O–C, forming": 2.27}, "bader_charge_of_the_gas's_atoms_at_its_end_e": -1.21, "reaction_energy_eV": {"r²SCAN+rVV10": -1.36, "rev-vdW-DF2": -1.07, "optB88-vdW": -1.23, "HSE06-D3(BJ)": -2.16, "ωB97M-V": -2.54, "spread": "1.47 eV (108%)"}, "vibrations": "calculated", "log10_prefactor_per_second_at_250_C": 11.5, "notes_on_the_results": {"doubts": ["Its reaction energy is that of a lower form of the product, to which no way was calculated."]}}, "other_reactions": [{"equation": "O–H* + RuO₄ → O–RuO₃(OH)*", "r²SCAN+rVV10": {"reaction_energy_eV": 0.54}, "notes_on_the_results": {"doubts": ["At 250 °C its product mostly falls back."]}}], "notes_on_the_results": {"doubts": ["The search for poses also met a reacted state at about -1.7 eV in r²SCAN+rVV10, below the bound molecule and every product on the surface that is given. No path to it is given, so the molecule may be held more firmly than these values and rates suggest."]}}}, "inhibitor_on_the_clean_surfaces": {"Cu(111)": {"cell": "0.88 nm², 64 atoms before the gas, 4×4 k-points and 510 eV", "whole_molecule": {"held_by": "1 bond between its N and the face's Cu", "shortest_distances_Å": {"its N to the face's Cu": 2.02}, "bader_charge_of_the_bound_molecule_e": 0.04, "binding_energy_eV": {"r²SCAN+rVV10": -0.95, "rev-vdW-DF2": -0.75, "optB88-vdW": -0.8, "spread": "0.20 eV (21%)"}, "vibrations": "calculated", "desorption": {"log10_prefactor_per_second_at_250_C": 16.5, "log10_rate_constant_per_second": {"r²SCAN+rVV10": [6.3, 8.3, 9.6], "rev-vdW-DF2": [8.7, 10.2, 11.2], "optB88-vdW": [8.1, 9.7, 10.8], "spread": [2.4, 1.9, 1.6]}}}, "fastest_reaction_by_r²SCAN+rVV10_at_250_C": {"equation": "triazole → C₂H₂N₃* + H*, by N–H scission", "doubts": ["Some of these results are doubtful; see the notes after them."], "sort": "scission of its N–H bond", "lengths_at_its_top_Å": {"N–H, parting": 1.47}, "bader_charge_of_the_gas's_atoms_at_its_end_e": -0.87, "vibrations": "calculated", "log10_prefactor_per_second_at_250_C": 13.0, "notes_on_the_results": {"doubts": ["By r²SCAN+rVV10 at 250 °C its H could return within a second, so its rate holds only if that H is carried off."]}}, "other_reactions": [{"equation": "triazole → C₂H₂N₃* + H*, by C–H scission"}, {"equation": "triazole → C₂H₃N₃*, with its ring open", "doubts": ["Some of these results are doubtful; see the notes after them."], "notes_on_the_results": {"doubts": ["Its reaction energy is that of a lower form of the product, to which no way was calculated."]}}]}, "SiOCH": {"whole_molecule": {"held_by": "1 hydrogen bond between its N and the face's H and 1 hydrogen bond between its H and the face's O", "shortest_distances_Å": {"its N to the face's H": 1.66, "its H to the face's O": 1.86}, "bader_charge_of_the_bound_molecule_e": 0.04, "binding_energy_eV": {"r²SCAN+rVV10": -0.99, "rev-vdW-DF2": -0.95, "optB88-vdW": -1.11, "HSE06-D3(BJ)": -1.04, "ωB97M-V": -0.99, "spread": "0.16 eV (16%)"}, "vibrations": "calculated", "desorption": {"log10_prefactor_per_second_at_250_C": 17.3, "log10_rate_constant_per_second": {"r²SCAN+rVV10": [6.6, 8.7, 10.0], "rev-vdW-DF2": [7.1, 9.0, 10.3], "optB88-vdW": [5.2, 7.5, 9.1], "HSE06-D3(BJ)": [6.0, 8.2, 9.6], "ωB97M-V": [6.7, 8.7, 10.1], "spread": [1.9, 1.5, 1.2]}}}, "fastest_reaction_by_r²SCAN+rVV10_at_250_C": {"equation": "OH* + triazole → C₂H₂N₃* + H₂O", "sort": "condensation of its N–H with the face's O–H group", "lengths_at_its_top_Å": {"N–H, parting": 1.89, "Si–O, parting": 2.54, "H–O, forming": 0.97, "Si–N, forming": 1.78}, "reaction_energy_with_the_by_product_in_the_gas_eV": {"r²SCAN+rVV10": 0.44, "rev-vdW-DF2": 0.41, "optB88-vdW": 0.35, "HSE06-D3(BJ)": 0.36, "ωB97M-V": 0.38, "spread": "0.09 eV (20%)"}, "desorption_barrier_of_the_by_product_eV": {"r²SCAN+rVV10": 0.21, "rev-vdW-DF2": 0.14, "optB88-vdW": 0.2, "HSE06-D3(BJ)": 0.15, "ωB97M-V": 0.18, "spread": "0.07 eV (33%)"}, "vibrations": "calculated", "log10_prefactor_per_second_at_250_C": 12.1}, "other_reactions": [{"equation": "triazole → C₂H₂N₃* + H*, by N–H scission, opening one of the face's Si–O bonds", "notes_on_the_results": {"doubts": ["At 250 °C its product mostly falls back."]}}]}}, "inhibitor_layers": {"Cu(111)": {"form": "a layer of C₂H₂N₃ from triazole, held by N–Cu bonds (triazole → C₂H₂N₃* + ½ H₂)", "molecules_in_the_cell": 8, "molecules_per_nm2": 5.4, "height_Å": 3.9, "bonds_to_the_face": {"N–Cu": {"for_each_molecule": 2.4, "mean_Å": 2.02}}, "share_of_the_face_hidden_from_above": 0.95, "widest_opening_from_above_Å": 0.9, "widest_opening_with_one_missing_Å": 1.5, "energy_of_adding_the_first_eV": {"r²SCAN+rVV10": -0.91, "rev-vdW-DF2": -0.66, "optB88-vdW": -0.74, "spread": "0.25 eV (27%)"}, "loss_by_H₂": {"equation": "C₂H₂N₃* + H₂ → triazole + H*", "doubts": ["Where a top has no imaginary vibration, its softest one is taken as the reaction's.", "Some of these results are doubtful; see the notes after them."], "reaction_energy_with_the_by_product_in_the_gas_eV": {"r²SCAN+rVV10": 0.52, "rev-vdW-DF2": 0.38, "optB88-vdW": 0.58, "spread": "0.20 eV (38%)"}, "vibrations": "calculated", "log10_rate_per_molecule_per_second": {"r²SCAN+rVV10": [-7.8, -5.6, -4.1], "rev-vdW-DF2": [-8.4, -6.1, -4.5], "optB88-vdW": [-8.4, -6.1, -4.6], "spread": [0.6, 0.5, 0.5]}, "notes_on_the_results": {"doubts": ["Another proposed path, which might be lower, came to nothing in DFT.", "A stretch of its way has no located saddle, and a higher one may lie there.", "Its top has no imaginary vibration among the atoms that were moved, so it's very flat, or needs more of the face to move.", "This is of H₂'s binding. No bound state of the whole molecule was found.", "The layer is crowded, in that its weakest molecule gains 0.3 eV less than a lone one in r²SCAN+rVV10. Any one molecule's loss can relieve that, so a fast loss may only thin the layer."]}}}, "SiOCH": {"form": "a layer of C₂H₂N₃ from triazole, held by N–Si bonds, in place of some of the face's OH (triazole + OH* → C₂H₂N₃* + H₂O)", "doubts": ["Some of these results are doubtful; see the notes after them."], "molecules_in_the_cell": 1, "molecules_per_nm2": 0.7, "height_Å": 1.6, "bonds_to_the_face": {"N–Si": {"for_each_molecule": 1.0, "mean_Å": 1.75}}, "share_of_the_face_hidden_from_above": 0.14, "widest_opening_from_above_Å": 11.1, "face's_protons_left_in_the_cell": {"O–H": 1}, "energy_of_adding_the_first_eV": {"r²SCAN+rVV10": 0.35, "rev-vdW-DF2": 0.34, "optB88-vdW": 0.26, "HSE06-D3(BJ)": 0.29, "ωB97M-V": 0.29, "spread": "0.09 eV (26%)"}, "notes_on_the_results": {"doubts": ["By r²SCAN+rVV10 this form wouldn't be taken up in 100 s at 100 Pa and then stay for a second, between 100 and 300 °C, so the layer may not form.", "The layer that we call full hides 14% of the face, not counting the face's own groups, and has an opening 11.1 Å wide. Molecules in another form might fill that."]}}}, "precursor_on_a_full_layer": {"Cu(111)": {"cell": "1.48 nm², with 164 atoms in the slab and its layer, 2×2 k-points and a cutoff of 540 eV", "whole_molecule": {"held_by": "no bond or hydrogen bond, going by distances", "shortest_distances_Å": {"its Ru to an inhibitor's N": 2.89}, "height_of_its_Ru_above_the_undisturbed_layer's_highest_heavy_atom_Å": 2.5, "bader_charge_of_the_bound_molecule_e": -0.07, "binding_energy_eV": {"r²SCAN+rVV10": -0.48, "rev-vdW-DF2": -0.41, "optB88-vdW": -0.54, "spread": "0.13 eV (27%)"}, "vibrations": "estimated", "desorption": {"log10_prefactor_per_second_at_250_C": 15.4, "log10_rate_constant_per_second": {"r²SCAN+rVV10": [11.0, 11.8, 12.4], "rev-vdW-DF2": [11.8, 12.5, 13.0], "optB88-vdW": [10.3, 11.3, 11.9], "spread": [1.5, 1.2, 1.1]}}}, "notes_on_the_results": {"doubts": ["The whole precursor binds more strongly once it has entered between the inhibitors, which is listed as a reaction."]}}, "SiOCH": "It wasn't calculated, since this layer isn't shown to stay at any of these temperatures, by any of the methods."}, "precursor_on_a_layer_with_one_molecule_missing": {"Cu(111)": {"cell": "1.48 nm², with 157 atoms in the slab and its layer, 2×2 k-points and a cutoff of 540 eV", "doubts": ["Some of these results are doubtful; see the notes after them."], "not_searched": ["No further reaction was searched, since in the learned potential the precursor reacts freely with the face itself."], "whole_molecule": {"held_by": "bonding of its O to the face's Cu and bonding of its Ru to the face's Cu", "shortest_distances_Å": {"its O to the face's Cu": 1.96}, "height_of_its_Ru_above_the_undisturbed_layer's_highest_heavy_atom_Å": -1.5, "bader_charge_of_the_bound_molecule_e": -1.89, "binding_energy_eV": {"r²SCAN+rVV10": -3.45, "rev-vdW-DF2": -2.28, "optB88-vdW": -2.47, "spread": "1.17 eV (34%)"}, "vibrations": "estimated", "desorption": {"log10_prefactor_per_second_at_250_C": 17.0, "log10_rate_constant_per_second": {"r²SCAN+rVV10": [-24.0, -16.1, -10.8], "rev-vdW-DF2": [-10.0, -4.9, -1.4], "optB88-vdW": [-12.2, -6.6, -2.8], "spread": [14.0, 11.2, 9.4]}}}, "fastest_reaction_by_r²SCAN+rVV10_at_250_C": {"equation": "RuO₄ → RuO₃* + O*", "doubts": ["Some of these results are doubtful; see the notes after them."], "sort": "scission of its Ru–O bond", "lengths_at_its_top_Å": {"Ru–O, parting": 2.43}, "reaction_energy_eV": {"r²SCAN+rVV10": -2.91, "rev-vdW-DF2": -1.53, "optB88-vdW": -1.64, "spread": "1.38 eV (47%)"}, "vibrations": "from the clean face and estimated", "log10_prefactor_per_second_at_250_C": 13.2, "notes_on_the_results": {"doubts": ["By r²SCAN+rVV10 at 250 °C its product mostly falls back, so its rate rests on the assumed further step, and would be higher if that is quicker, as when its parts move apart on the metal or one of them desorbs.", "Its saddle wasn't followed down to the reactants and the products.", "The search moved inhibitors by up to 2.1 Å across the face, and the energies include that. No barrier to those moves was calculated, so the layer may block more than this shows."]}}, "notes_on_the_results": {"doubts": ["The search moved inhibitors by up to 3.3 Å across the face, and the energies include that. No barrier to those moves was calculated, so the layer may block more than this shows."]}}, "SiOCH": "It wasn't calculated, since this layer isn't shown to stay at any of these temperatures, by any of the methods."}, "comparison": {"about": "These are calculated steps on ideal slabs, and no forecast of whether or where a film grows, even where the methods agree. A rule that we built on such steps called 22 of 50 published cases of selective deposition rightly (44%), where always saying “no selectivity” gets 25. What follows comes from the same states as the rates above. The precursor's uptake is how often an empty site gains it for at least a second. Where the bound molecule stays that long, every collision is assumed to count, less any that a calculated saddle before that state turns back. Otherwise it's the collisions times the chance of its likeliest reaction that leaves its central atom there. It has a range where a product can fall back or carry that atom off, or where the whole molecule, if it ignored its neighbours, would fill most sites but leaves within a second, as the further step that uses that state up takes a second or no time. Where r²SCAN+rVV10 has a by-product leave within that second, its calculated exit is the further step, and gives no range. By our own criterion the inhibitor stays where a lone molecule takes the layer's form within 100 s at 100 Pa, and then can't return to the gas within a second. A form that loses an H to a metal, or an acidic one to a bare metallic nitride's N or a metal's adsorbed O (whose hop to the metal is assumed), stays instead unless it's over 0.2 eV uphill in free energy, with that H adsorbed or gone as H₂ at 0.1 Pa, and always where we lack the H's energy. The layer is then taken to be complete, unless heat removes one of its molecules, or takes one over the top of a scission on a metal (other than a β hydrogen's), within a second, which may only thin it, and the precursor then has no rate. Nor has it where a form that wouldn't last crosses such a top, or loses one of two fragments other than H, sooner than it returns to the gas. Otherwise, where no form stays the surface is taken to be clean, though a few molecules may still break there, and where only another form does, whose layer wasn't calculated, the precursor has no rate. A layer is full by our own cut-off on what a further molecule gains, and a missing molecule's site is as it was before the inhibitor came. Further bonds, cross-links and reactions of a molecule's leftover ligands are left out, and only a few sorts of loss were searched. A form that has given off a by-product is assumed not to return, though on a hydroxylated oxide it might, by taking a neighbouring OH's proton.", "the_inhibitor's_fate": {"Cu(111)": {"note": "These leave out its decomposition, which has no calculated rate.", "r²SCAN+rVV10": ["stays unless it decomposes", "stays unless it decomposes", "stays unless it decomposes"], "rev-vdW-DF2": ["stays but may not fill its layer", "stays but may not fill its layer", "stays but may not fill its layer"], "optB88-vdW": ["stays unless it decomposes", "stays but may not fill its layer", "stays but may not fill its layer"]}, "SiOCH": {"r²SCAN+rVV10": ["reacts too slowly to stay", "reacts too slowly to stay", "reacts too slowly to stay"], "rev-vdW-DF2": ["reacts too slowly to stay", "reacts too slowly to stay", "reacts too slowly to stay"], "optB88-vdW": ["reacts too slowly to stay", "reacts too slowly to stay", "reacts too slowly to stay"], "HSE06-D3(BJ)": ["reacts too slowly to stay", "reacts too slowly to stay", "reacts too slowly to stay"], "ωB97M-V": ["reacts too slowly to stay", "reacts too slowly to stay", "reacts too slowly to stay"]}}, "log10_of_the_precursor's_uptake_on_Cu(111)_over_that_on_SiOCH": {"without the inhibitor": {"r²SCAN+rVV10": [13.2, 11.5, 10.2], "rev-vdW-DF2": [13.8, 11.9, 10.6], "optB88-vdW": [12.0, 10.5, 9.5], "spread": [1.8, 1.4, 1.1]}}, "at_250_C": {"the inhibitor": "By r²SCAN+rVV10, on Cu(111) the inhibitor stays unless it decomposes, and on SiOCH it reacts too slowly to stay. On Cu(111) the layer's form lasts only if the H that it loses is carried off. On Cu(111) no rate is given for the layer's loss by heat. On SiOCH the inhibitor would react in about 10^4.9 s, so a longer dose or a slightly lower barrier would leave some of it.", "without the inhibitor": "By r²SCAN+rVV10, on Cu(111) the precursor binds by 3.6 eV and stays, and is assumed to be taken up at every collision, which is an upper limit, as any barrier on its way in is left out. On SiOCH the precursor is taken up by reacting (C–H* + RuO₄ → C–(RuO₄·H)*), at about 10^-7 s⁻¹. On SiOCH a reaction whose path wasn't found could be faster. Its calculated uptake is at least tenfold faster on Cu(111) by all 3 methods."}}, "run_times": {"about": "Measured hours of all the calculations that this pair draws on, most of which other records share. A card is a GPU.", "programs": ["dft", "dft", "PET-MAD-S 1.6.0", "dft-python", "simple-dftd3 1.7"], "r²SCAN+rVV10": {"core_hours": 1721.37}, "rev-vdW-DF2": {"core_hours": 153.98}, "optB88-vdW": {"core_hours": 241.78}, "HSE06-D3(BJ)": {"core_hours": 0.23, "card_hours": 0.1}, "ωB97M-V": {"core_hours": 0.49, "card_hours": 0.21}, "searches, and other runs": {"core_hours": 437.85, "card_hours": 0.26}}}